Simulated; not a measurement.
{"formula": "LiAgSnCl4", "space_group": "Imma", "property": "orbital make-up of the electronic states", "method": {"name": "r²SCAN+rVV10, with Löwdin's projections of the states", "program": "our DFT code", "known_error": "In our tests on 61 crystals, our DFT code and VASP agreed within 0.05 eV on a centre and 1 point on a share nine times in ten, but another choice of orbitals often changes a share by 10 to 60% of itself, and typically moves a centre by 0.1 eV, or by 0.3 for an early metal's d and 0.7 for a metal's p."}, "notes": ["Our DFT code projects the states on free atoms' orbitals, made orthogonal by Löwdin's method, and our own script averages over energy, so counts and shares are approximate.", "A shell's centre is the mean energy of the middle 80% of its filled states, over all its element's atoms, and its marks are the means around their 10% and 90% points. Its count includes its share of the bonds, so a formally empty shell has one too.", "Energies are from the valence-band top, and states are counted down to −12 eV, or −17 for Sn 5s, Sn 5p and Cl 3p. A shell may have gaps between its marks, so its centre is a mean and needn't be a level. Weight in a distant band can pull a mark far out, and the centre too.", "The shares of the highest filled and the lowest empty state are means over any states that are degenerate with them. Those within 0.3 eV can differ, since a flatter band nearby can outweigh that state.", "The rest of the states lies in shells that aren't named, such as most elements' outer s, or in no orbital, as between the atoms. Most metals' empty p shells aren't projected on, so their neighbours' counts and shares take in part of that weight.", "These states are calculated without spin–orbit coupling, which would split Sn 5p.", "The remaining notes are on the crystal's structure and ground state.", "r²SCAN+rVV10 puts Cu's and Ag's filled d levels too high, so such a compound's gap is typically 1 to 2 eV too narrow, and can close."], "values": {"filled_shells": {"Ag 4d": {"electrons_per_atom": 9.9, "centre_eV": -1.76, "lower_mark_eV": -3.4, "upper_mark_eV": -0.5}, "Sn 5s": {"electrons_per_atom": 2.0, "centre_eV": -4.56, "lower_mark_eV": -7.2, "upper_mark_eV": -0.2}, "Sn 5p": {"electrons_per_atom": 1.3, "centre_eV": null, "lower_mark_eV": null, "upper_mark_eV": -2.8}, "Cl 3p": {"electrons_per_atom": 5.6, "centre_eV": -2.86, "lower_mark_eV": -4.2, "upper_mark_eV": -0.8}}, "shares_within_0.3_eV_of_the_valence_band_top_percent": {"Cl 3p": 60, "Sn 5s": 23, "Ag 4d": 15, "the rest": 2}, "shares_within_0.3_eV_of_the_conduction_band_bottom_percent": {"Sn 5p": 67, "Cl 3p": 14, "the rest": 19}, "shares_of_the_highest_filled_state_percent": {"Cl 3p": 67, "Sn 5s": 32, "the rest": 1}, "shares_of_the_lowest_empty_state_percent": {"Sn 5p": 65, "Cl 3p": 17, "the rest": 17}}, "structure": {"cell": {"a": 7.73, "b": 8.05, "c": 11.094}, "sites": [["Li", "4e", 0, 0.25, 0.6401], ["Ag", "4c", 0.25, 0.25, 0.25], ["Sn", "4a", 0, 0, 0], ["Cl", "8h", 0, 0.0076, 0.254], ["Cl", "8i", 0.2404, 0.25, 0.5034]], "relaxed_in": "r²SCAN+rVV10", "starting_structure": "a calculated one from the Alexandria database"}, "ground_state": {"method": "r²SCAN+rVV10", "program": "our DFT code", "energy_above_hull_meV_per_atom": 63, "magnetic_order": "none"}, "notes_on_the_results": {"notes": ["Part of Sn 5p lies far down, among the s bands, which pull its lower mark down to −15.0 eV, and can pull its centre too, which comes out at −5.25 eV, so neither is given as a value."]}, "run_times": {"this_property": ["Our DFT code, r²SCAN+rVV10 single point with density of states (14 atoms, 5×5×5 k-mesh, 10×10×10 k-mesh for the density of states): 48 s on 16 vCPUs (Intel Xeon)."]}}